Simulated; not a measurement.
{"formula": "Nd2Tc2O7", "space_group": "Fd-3m", "property": "Raman spectrum", "method": {"name": "harmonic modes at Γ, from force constants by displacements in r²SCAN, and Raman tensors by perturbation theory in PBEsol, with Placzek's formula for a powder's areas at 532 nm and 300 K, off resonance", "program": "Our DFT code, with our own scripts for the modes, their symmetries and their areas", "known_error": "In our tests on 11 magnets with a gap, ten of them with a U, half of 62 measured Raman lines were met within 1.2%, and nine in ten within 3.8%."}, "notes": ["Strongest means of largest area. Widths aren't calculated, and a narrow line may stand taller.", "At third order our DFT code takes a magnet only in a GGA without a U, whose gap is usually far too narrow, and the response may then be several times too large. So the lines' areas, the permittivity and any longitudinal frequency are unsettled, and nothing that rests on them counts as a value.", "Only a few kinds of bond are examined in naming a mode's motion, so it may also stretch others.", "The magnetic order has less symmetry than the atoms, and the modes are averaged over its domains, so any splitting that it causes is left out.", "Scattering by magnons is left out.", "Our tests of these vibrations against measurement had no crystal with a partly filled 4f shell in the core.", "The remaining notes are on the crystal's structure and ground state.", "Nd is calculated as trivalent, with its 4f electrons held in the core, so their moment and levels are left out. Its PAW file is pslibrary's, regenerated with an added f projector that was set by agreement with VASP.", "r²SCAN can choose the wrong magnetic order, or give one to a crystal that really has none."], "caution": "Some of these results are doubtful; see the notes after them.", "values": {"lines_allowed_by_symmetry": 6, "strongest_line_cm-1": null, "strongest_line_percent_of_area": null, "strongest_line_efficiency_1e-9_per_cm_per_sr": null, "total_efficiency_1e-9_per_cm_per_sr": null, "lines": [{"frequency_cm-1": 305, "symmetry": "T2g", "area_percent_of_strongest": null, "kinetic_energy_and_motion": "O 100%"}, {"frequency_cm-1": 340, "symmetry": "Eg", "area_percent_of_strongest": null, "kinetic_energy_and_motion": "O 100%"}, {"frequency_cm-1": 416, "symmetry": "T2g", "area_percent_of_strongest": null, "kinetic_energy_and_motion": "O 100%"}, {"frequency_cm-1": 479, "symmetry": "A1g", "area_percent_of_strongest": null, "kinetic_energy_and_motion": "O 100%"}, {"frequency_cm-1": 572, "symmetry": "T2g", "area_percent_of_strongest": null, "kinetic_energy_and_motion": "O 100%"}, {"frequency_cm-1": 706, "symmetry": "T2g", "area_percent_of_strongest": null, "kinetic_energy_and_motion": "O 100%; stretches Tc–O"}], "optical_modes_by_where_symmetry_allows_them": {"Raman": "A1g + Eg + 4T2g", "infrared": "7T1u", "neither Raman nor infrared": "3A2u + 3Eu + 2T1g + 4T2u"}, "mean_electronic_permittivity_in_PBEsol": null}, "structure": {"origin_choice": 2, "cell": {"a": 10.449}, "sites": [["Nd", "16c", 0, 0, 0], ["Tc", "16d", 0.5, 0.5, 0.5], ["O", "8a", 0.125, 0.125, 0.125], ["O", "48f", 0.42, 0.125, 0.125]], "relaxed_in": "r²SCAN", "starting_structure": "a calculated one from the Materials Project"}, "ground_state": {"method": "r²SCAN", "program": "our DFT code", "energy_above_hull_meV_per_atom": 0, "magnetic_order_without_4f_moments": "antiferromagnetic"}, "notes_on_the_results": {"notes": ["By the unsettled areas, the line of largest area, at 305 cm⁻¹ and of symmetry T2g, has an efficiency of 40644 × 10⁻⁹ per cm and steradian, and 44% of the area of all the lines. Together, they have 93013 × 10⁻⁹ per cm and steradian.", "For the three strongest lines by the unsettled areas, the sites with at least 15% of the kinetic energy are: O2 (100%) in the T2g line at 305 cm⁻¹; O2 (100%) in the A1g line at 479 cm⁻¹; O2 (100%) in the Eg line at 340 cm⁻¹. An element's sites are numbered in the structure's order.", "With a least direct gap of only 0.68 eV in PBEsol, the Raman strengths are rough, and in our test a gap of 1.2 eV gave ZnO the wrong strongest line. They grow fast as a gap narrows, so any error in the gap shows in them, and a laser of 2.33 eV that is near the real gap, or above it, gives other strengths, by resonance.", "A separate calculation of its harmonic spectrum, by frozen waves, found no imaginary mode at its own wavevectors.", "The remaining notes are on the crystal's structure and ground state.", "In its magnetic order, a distortion shifts atoms by up to 0.03 Å, which is averaged out in the structure that is given.", "Without a U, the gap in r²SCAN of a compound with moments on an open d shell can be several times too narrow."]}, "run_times": {"this_property": ["Our DFT code, r²SCAN finite-difference Γ-point phonons with their ground state (44 atoms, 36 k-points, spin-polarised): 24 min on 16 vCPUs (AMD EPYC).", "Our DFT code, PBEsol single point (44 atoms, 3×3×3 k-mesh, spin-polarised): 58 s on 4 vCPUs (Intel Xeon).", "Our DFT code, PBEsol single point (44 atoms, 64 k-points, spin-polarised): 29 s on 16 vCPUs (Intel Xeon).", "Our DFT code, PBEsol DFPT Raman tensors and χ⁽²⁾ with their ground state (44 atoms, 3×3×3 k-mesh, 384-point k-mesh for the field's response in a reduced basis, spin-polarised): 86 min on 32 vCPUs (Intel Xeon).", "Our DFT code, PBEsol single point with band energies, 2 runs (44 atoms, 64 k-points, spin-polarised): 77 s (bands at 11 k-points) and 2.8 min (bands at 43 k-points) on 16 vCPUs (Intel Xeon).", "Together these used 53 vCPU-hours."]}}